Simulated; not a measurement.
{"step": "Al(acac)(CH3)* → Al(acac)* + CH3*", "abbreviations": {"acac": "acetylacetonate, C5H7O2"}, "face": "Rh(111)", "about": "Part of a network of reactions for the thermal atomic layer deposition of Rh on itself. The slab was cut from the crystal at rev-vdW-DF2's lattice (a = 3.811 Å), and is 6.6 Å thick, with its lowest 50% of atoms held. In rev-vdW-DF2's tests of this slab with Cl, CO and an adatom, a finer k-mesh than the energies' moved an energy of adsorption by up to 0.01 eV (0.6%), a wider cell (where the site was the same) by 0.04 eV (2.1%), and more held layers by 0.06 eV (3.0%), where the percentages are of those energies' mean size. The clean slab has no moment in rev-vdW-DF2, but r²SCAN+rVV10 has a magnetic state that is 3 meV an atom lower, which isn't used.", "method": "Plane-wave PAW DFT in our DFT code. rev-vdW-DF2 made the structures and vibrations, from starts that learned potentials proposed, and r²SCAN+rVV10, optB88-vdW and RPBE are single points on those structures. optB88-vdW is close kin to rev-vdW-DF2, so their agreement shows little, and RPBE has no dispersion, so it binds large fragments too weakly. A star marks what is adsorbed. Each fragment is alone in its cell on a clean face, where a film that grows is crowded and rough. Energies are electronic, with no zero-point energy unless they say so. The slab is Rh64, with its lowest 32 atoms held, in a cell of 1.01 nm² by 25 Å, with a dipole correction. Its k-mesh is 2×2 shifted for structures and 3×3 shifted for energies, which are extrapolated from a Gaussian smearing of 0.2 eV. Each energy had a search for lower electronic states. rev-vdW-DF2's also tested for a magnet, and the other methods have spin only where it found one. Wavenumbers are with the slab held still, so by the reduced mass the stretch of a bond to one of its atoms is too low, by up to about half where that atom is much the lighter. Reactants and products are each at their lowest found, and apart, from runs that aren't among those timed here. Atoms count as bonded within 1.22 times the sum of their covalent radii plus 0.1 Å, and hollows of different stacking aren't told apart.", "search": "The learned potential PET-MAD began 18 scans and 40 guesses with the bonds half made, and refined the lowest, which it also tried at 24 other places. Another learned potential climbed from 32 copies of the lowest tops. DFT tried 2 of the lowest paths, and a lower one may exist. Moves between sites and conformers are taken to be faster than the step. One calculator jumped between all these structures, which is the likely cause of any warning on its trajectory's energy.", "known_errors": ["Against 15 barriers of small molecules on Ru, Rh, Ir and NiAl, derived from measurements (three are those of functionals that match molecular beams, one of them RPBE), the mean absolute error was 0.41 eV (46% of the mean size) in rev-vdW-DF2, 0.50 (55%) in r²SCAN+rVV10, 0.35 (39%) in optB88-vdW and 0.16 (18%) in RPBE. On average rev-vdW-DF2 put the 7 from the gas 0.56 eV (77%) too low, the 5 splittings on the surface 0.29 eV (31%) too low and the 3 recombinations 0.28 eV (22%) too high. In rev-vdW-DF2, 29 differences between them of over 0.2 eV (0.87 on average) were 58% off, and 86% had the right sign. So rev-vdW-DF2 missed our pass mark (0.2 eV and 25%, with differences under 50% off and 85% right in sign). RPBE met it. Trends between faces are barely tested. No measured case had a halogen, a precursor or a large ligand, or was on Mo or a silicide.", "In all 26 whole reactions that were checked against tabulated enthalpies (of metal halides, carbonyls and RuO₄), all four methods put the way from the gaseous precursor to the film too far uphill, by a mean 1.6 to 1.9 eV a molecule (47% to 57% of the mean size). Their spread doesn't show this error, and how it's shared among the steps is unknown.", "A random 162 steps were searched again on PET-MAD alone, about three times as hard and from another seed. In rev-vdW-DF2 its top was over 0.1 eV lower (about 14% of a typical barrier) in 24, and that much higher in 11. Only 10 of the lower ones were converged saddles that lead to the products, and those were at most 0.5 eV lower.", "As a test of the program alone, VASP made r²SCAN+rVV10 single points on the same structures for 1099 steps of smaller fragments without spin. Its barriers differed from our DFT code's by a mean 0.004 eV (0.6% of their mean size), and by at most 0.03."], "outcome": "The top is a saddle that was converged on DFT's forces, with a negative curvature along its mode. DFT relaxations from its two sides gave the structures before and after it. Those could stop at 0.05 eV/Å, so either may be a shelf and no true minimum.", "top_above_the_reactants_eV": {"r²SCAN+rVV10": 0.72, "optB88-vdW": 0.69, "RPBE": 0.7}, "reaction_energy_eV": {"rev-vdW-DF2": 0.34, "r²SCAN+rVV10": 0.49, "optB88-vdW": 0.37, "RPBE": -0.34, "range": "0.83 eV, 216% of their mean size (0.15 eV without RPBE)", "signs": "differ, but only by RPBE's"}, "rates": {"about": "By transition-state theory, at kT/h over the highest in free energy of the top and the two sides, with no tunnelling, diffusion or count of equivalent paths. Where two fragments meet, a constant is per site, and is to be multiplied by both coverages. The adsorbate's atoms vibrate harmonically on a rigid slab, with imaginary modes and those under 50 cm⁻¹ raised to that, which understates the entropy of what is loosely bound.", "°C": [200, 300, 400], "forward": {"rev-vdW-DF2_zero_point_change_to_the_top_eV": -0.03, "rev-vdW-DF2_prefactor_over_the_top_at_300_°C_per_s": "2.2e+12", "log10_rate_constant_per_s": {"rev-vdW-DF2": [5.5, 6.7, 7.5], "r²SCAN+rVV10": [5.0, 6.3, 7.2], "optB88-vdW": [5.3, 6.6, 7.4], "RPBE": [5.2, 6.4, 7.3], "range": [0.5, 0.4, 0.3], "range_without_RPBE": [0.5, 0.4, 0.3]}}, "backward": {"rev-vdW-DF2_zero_point_change_to_the_top_eV": 0.0, "rev-vdW-DF2_prefactor_over_the_top_at_300_°C_per_s": "9.2e+10", "log10_rate_constant_per_s": {"rev-vdW-DF2": [7.4, 8.0, 8.4], "r²SCAN+rVV10": [8.6, 9.0, 9.3], "optB88-vdW": [7.6, 8.1, 8.5], "RPBE": [-0.1, 1.8, 3.2], "range": [8.7, 7.2, 6.1], "range_without_RPBE": [1.2, 1.0, 0.9]}}}, "in_rev-vdW-DF2": {"apart": {"Al(acac)(CH3)*": "Al to 3 Rh; C to 1 Rh (×3); O to 1 Rh (×2)", "Al(acac)*": "Al to 3 Rh", "CH3*": "C to 3 Rh"}, "along_the_path": {"before": {"eV_against_the_top_on_the_structures_mesh": -0.6, "parting_Al1–C2_Å": 1.96, "bonded": "Al to 3 Rh; C to 1 Rh (×3); O to 1 Rh"}, "top": {"eV_against_the_top_on_the_structures_mesh": 0.0, "parting_Al1–C2_Å": 2.92, "bonded": "Al to 3 Rh; C to 1 Rh (×3); O to 1 Rh"}, "after": {"eV_against_the_top_on_the_structures_mesh": -0.03, "parting_Al1–C2_Å": 3.27, "bonded": "Al to 3 Rh; C to 2 Rh; H to 1 Rh; C to 1 Rh (×2); O to 1 Rh"}}, "at_the_top": {"bonds_to_the_slab_Å": {"Al1–Rh(s)": [2.4, 2.49, 2.54], "C2–Rh(s)": [2.11], "C12–Rh(s)": [2.23], "C14–Rh(s)": [2.16], "O19–Rh(s)": [2.17]}, "own_bonds_Å": {"C6–C10": 1.5, "Al1–O11": 1.81, "C10–O11": 1.32, "C10–C12": 1.43, "C12–C14": 1.49, "C14–C15": 1.52, "Al1–O19": 1.85, "C14–O19": 1.42}, "bader_charge_e": 0.62, "bader_charges_e": {"Al1": 2.14, "C2": -0.21, "C6": 0.02, "C10": 0.65, "O11": -1.31, "C12": -0.1, "C14": 0.41, "C15": 0.03, "O19": -1.19}, "work_function_eV": {"clean": 5.43, "with_it": 4.3}, "d_band_centre_of_the_bonded_atoms_when_clean_eV": -1.77, "largest_move_of_a_slab_atom_Å": 0.34, "wavenumbers_cm-1": "115i 67 86 101 103 126 154 182 191 214 242 247 250 284 336 346 396 405 424 473 506 581 631 657 681 693 790 831 887 936 985 997 1001 1054 1162 1185 1192 1321 1329 1339 1346 1378 1385 1401 1411 1417 1431 2593 2896 2902 2923 2982 2983 2985 3001 3020 3027", "structure_Å": "Al1 0.00 0.00 1.91; C2 0.58 2.85 2.20; H3 -0.33 3.02 2.80; H4 1.33 2.28 2.78; H5 1.05 3.87 2.07; C6 -1.45 -3.38 3.34; H7 -1.43 -3.36 4.44; H8 -1.25 -4.40 2.99; H9 -2.46 -3.08 3.02; C10 -0.43 -2.40 2.84; O11 -0.70 -1.14 3.12; C12 0.79 -2.85 2.25; H13 0.99 -3.92 2.42; C14 2.02 -2.02 2.13; C15 3.13 -2.31 3.11; H16 2.79 -2.05 4.13; H17 4.02 -1.71 2.87; H18 3.41 -3.37 3.09; O19 1.73 -0.64 2.09; Rh(s) -1.38 -0.35 -0.03; Rh(s) 0.05 2.00 0.34; Rh(s) 1.49 -0.34 -0.05; Rh(s) -0.01 -2.71 0.17; Rh(s) 2.71 -2.64 0.17"}}, "run_times": ["a search for a fragment's poses with the learned potential PET-MAD (83 atoms): 1,213 s on 16 vCPUs (Intel Xeon).", "a search for a step's saddles with the learned potential PET-MAD (83 atoms): 1,293 s on 16 vCPUs (AMD EPYC).", "rev-vdW-DF2 search for a saddle and its ends in our DFT code, with the learned potential PET-MAD choosing the steps, 2 runs (83 atoms): 169 to 672 s each on 16 vCPUs (AMD EPYC).", "rev-vdW-DF2 relaxation of a slab in our DFT code (64 atoms): 27 s on 16 vCPUs (AMD EPYC).", "rev-vdW-DF2 single point on a slab in our DFT code, with a search for lower electronic states, 3 runs (64 to 83 atoms): 18 to 305 s each on 16 vCPUs (AMD EPYC).", "r²SCAN+rVV10 single point on a slab in our DFT code, with a search for lower electronic states, 2 runs (64 to 83 atoms): 101 to 146 s each on 16 vCPUs (AMD EPYC).", "optB88-vdW single point on a slab in our DFT code, with a search for lower electronic states, 2 runs (64 to 83 atoms): 40 to 210 s each on 16 vCPUs (AMD EPYC, Intel Xeon).", "RPBE single point on a slab in our DFT code, with a search for lower electronic states, 2 runs (64 to 83 atoms): 29 to 104 s each on 16 vCPUs (AMD EPYC, Intel Xeon).", "searches for saddles and their ends with a learned potential, and not DFT (83 atoms): 11 s on one shared H100.", "rev-vdW-DF2 force constants of an adsorbate by finite differences in our DFT code, 4 runs (83 atoms): 464 to 1,068 s each on 16 vCPUs (AMD EPYC, Intel Xeon)."]}